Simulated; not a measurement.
{"formula": "RbK2UCl6", "space_group": "R3", "property": "electric field gradients and quadrupole couplings", "method": {"name": "r²SCAN+U (U = 1 eV on uranium)", "program": "dft", "known_error": "In our tests on 74 crystals, none a known magnet or with a U, 83 quadrupole couplings lay typically 10% from the measured ones, but small ones can be far off, and in four salts with nearly degenerate d orbitals Fe's Mössbauer splittings were mostly 1.6 to 3 times too large."}, "notes": ["The gradients are for atoms at rest. Vzz is the tensor's principal value of largest size. A coupling is the size of eQVzz/h, for the isotope's tabulated quadrupole moment Q (Stone, IAEA, INDC(NDS)-0833, 2021). A site's number counts its element's sites in the structure's order.", "Spin–orbit coupling is left out, which can move the gradients at and beside U. In our tests it moved some heavy elements' by next to nothing, and Bi's in Bi₂Se₃ by over half.", "The gradients are those of the magnetic state, whose order, uneven filling of the orbitals or slight distortion can give a site a gradient or an asymmetry that the structure's symmetry forbids. Where it makes a site's atoms differ, the largest is given. An NQR line leaves out the hyperfine field of that order, which would split it.", "The remaining notes are on the crystal's structure and ground state.", "The ground state's moments on uranium are the spins alone, without the orbital moments that spin–orbit coupling brings. The real moments on uranium, and their order, may be quite different, or they may vanish.", "In our tests on UO₂, CeO₂ and CeF₃, the gap in r²SCAN+U was about 1 to 3 eV too narrow (against the measured gaps in Chen and Kaltsoyannis, J. Phys. Chem. C 126, 11426, 2022; Lukens et al., Chemical Science, 2023; and Itoh et al., Journal of Luminescence, 2009).", "With spin–orbit coupling a gap in r²SCAN+U is usually too narrow, so it needn't be nearer the real one than the gap without.", "r²SCAN+U can choose the wrong magnetic order, or give one to a crystal that really has none."], "caution": "The crystal's structure or ground state is in some doubt; see the notes after the results.", "values": {"sites": {"Rb": {"Vzz_1e21_V_per_m2": 1.37, "asymmetry": 0.0, "isotope": "87Rb", "quadrupole_coupling_size_MHz": 4.42, "highest_NQR_line_MHz": 2.21}, "K1": {"Vzz_1e21_V_per_m2": 1.0, "asymmetry": 0.0, "isotope": "39K", "quadrupole_coupling_size_MHz": 1.45, "highest_NQR_line_MHz": 0.727}, "K2": {"Vzz_1e21_V_per_m2": 0.23, "asymmetry": 0.0, "isotope": "39K", "quadrupole_coupling_size_MHz": 0.334, "highest_NQR_line_MHz": 0.167}, "U": {"Vzz_1e21_V_per_m2": null}, "Cl1": {"Vzz_1e21_V_per_m2": 2.93, "asymmetry": 0.45, "Vzz_axis": "towards a neighbouring U", "isotope": "35Cl", "quadrupole_coupling_size_MHz": 5.79, "highest_NQR_line_MHz": 2.99}, "Cl2": {"Vzz_1e21_V_per_m2": 2.87, "asymmetry": 0.37, "Vzz_axis": "towards a neighbouring U", "isotope": "35Cl", "quadrupole_coupling_size_MHz": 5.67, "highest_NQR_line_MHz": 2.9}}}, "structure": {"cell": {"a": 7.814, "c": 20.325}, "sites": [["Rb", "3a", 0, 0, 0], ["K", "3a", 0, 0, 0.2067], ["K", "3a", 0, 0, 0.7178], ["U", "3a", 0, 0, 0.5111], ["Cl", "9b", 0.0463, 0.3423, 0.1084], ["Cl", "9b", 0.0626, 0.672, 0.2654]], "relaxed_in": "r²SCAN+U (U = 1 eV on uranium)", "starting_structure": "a calculated one from the Alexandria database"}, "ground_state": {"method": "r²SCAN+U", "program": "dft", "energy_above_hull_meV_per_atom": 38, "magnetic_order": "ferromagnetic", "kind_of_order_is_decided_in_this_method": false}, "notes_on_the_results": {"notes": ["In 10²¹ V/m², Vzz comes out as +1.14 (asymmetry 0.00) at U. That isn't given as a value, since the f shell may be partly filled, and this calculation can't be relied on for which of its orbitals are filled.", "By Löwdin's projections, Cl1's p orbital along the axis of Vzz holds 1.82 electrons, and the two across it 1.90 each on average; Cl2's p orbital along the axis of Vzz holds 1.82 electrons, and the two across it 1.90 each on average. These counts move charge from anions to cations, so they compare only between sites with like neighbours, and to about 0.03 electron. In our tests an imbalance of under 0.2 electron followed the gradient poorly.", "The remaining notes are on the crystal's structure and ground state.", "The magnetic order is undecided, since the lowest states are too close to rank with confidence. The spins lie 7.8 Å or more apart and hardly couple, so they would be paramagnetic at all but the lowest temperatures.", "The electrons with a U may settle in several states, and this is the lowest that a search found in this cell."]}, "run_times": {"this_property": ["r²SCAN+U single point with electric field gradients (10 atoms, 128 k-points, spin-polarised): 23 s on 16 vCPUs (Intel Xeon).", "r²SCAN+U single point (10 atoms, 128 k-points, spin-polarised): 12 s on 16 vCPUs (AMD EPYC).", "Together these used 9.3 vCPU-minutes."]}}